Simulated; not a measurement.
{"formula": "BaBiO2(NO3)", "space_group": "Cm", "property": "effective masses", "method": {"name": "r²SCAN without spin–orbit coupling or phonons, as the bare bands' conductivity masses, averaged over each edge's carriers at 300 K", "program": "The DFT code and BoltzTraP2 26.3.1"}, "notes": ["A carrier's mass is the harmonic mean over directions.", "The distance to the next band is the least at one k-point, among the states within 0.1 eV of the edge.", "Coordinates of k are in the reciprocal axes of the conventional cell."], "caution": "Some of these results are doubtful; see the notes after them.", "structure": {"cell": {"a": 5.741, "b": 15.435, "c": 6.007, "beta": 89.42}, "sites": [["Ba", "4b", 0, 0.1521, 0], ["Bi", "4b", 0.0066, 0.3138, 0.4985], ["N", "2a", 0.0237, 0, 0.5332], ["N", "2a", 0.5406, 0, 0.0296], ["O", "2a", -0.0719, 0, 0.7236], ["O", "2a", 0.7212, 0, 0.1454], ["O", "4b", 0.071, 0.0705, 0.4418], ["O", "4b", 0.2577, 0.2503, 0.7216], ["O", "4b", 0.2558, 0.2486, 0.2758], ["O", "4b", 0.4527, 0.0707, -0.0281]], "relaxed_in": "r²SCAN", "starting_structure": "a calculated one from the Materials Project"}, "values": {"electron_mass_mₑ": 5.9, "electron_masses_by_direction_mₑ": {"along b": 3.5, "at 12° from the normal to the ab plane": 5.9, "at 12° from a": 20}, "electron_density_of_states_mass_mₑ": 6.6, "effective_density_of_conduction_states_at_300_K_per_cm3": 4.2e+20, "conduction_bottom_at": "Γ", "distance_to_the_next_conduction_band_eV": 0.15, "hole_mass_mₑ": 2.6, "hole_masses_by_direction_mₑ": {"at 2° from c": 2.1, "at 2° from the normal to the bc plane": 2.5, "along b": 3.7}, "hole_density_of_states_mass_mₑ": 2.5, "effective_density_of_valence_states_at_300_K_per_cm3": 1e+20, "valence_top_at": "zone-boundary point k = (0, 0, 0.5)", "distance_to_the_next_valence_band_eV": 0.43}, "ground_state": {"method": "r²SCAN", "program": "dft", "energy_above_hull_meV_per_atom": 0, "magnetic_order": "none"}, "notes_on_the_results": {"notes": ["The remaining notes are on the crystal's structure and ground state.", "The crystal's relaxation moved far from the starting structure.", "Without spin–orbit coupling, a wide gap in r²SCAN of an oxide of Bi is typically within about 10% of the measured edge of absorption."], "on_the_method": {"known_error": "We have no test on bands as narrow as its electrons', whose masses depend strongly on the functional, and whose real carriers often hop as small polarons, while in our tests the holes' masses of nine semiconductors were 13% off HSE06's."}}, "run_times": {"this_property": ["r²SCAN single point with band energies, 5 runs (16 atoms, 36 k-points): from 12 s (bands at 52 k-points) to 30 s (bands at 320 k-points) on 16 vCPUs (AMD EPYC), summing to 1.9 min.", "r²SCAN single point with band energies (16 atoms, 36 k-points, bands at 1 k-point): 18 s on 4 vCPUs (AMD EPYC).", "BoltzTraP2, band interpolation and Boltzmann transport (16 atoms, 3 bands, 367 irreducible k-points): 7 s on 4 vCPUs (AMD EPYC).", "Together these used 32 vCPU-minutes."]}}